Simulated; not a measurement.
{"formula": "MgTiIrGa", "space_group": "F-43m", "property": "effective masses", "method": {"name": "r²SCAN without spin–orbit coupling or phonons, as the bare bands' conductivity masses, averaged over each edge's carriers at 300 K", "program": "The DFT code and BoltzTraP2 26.3.1", "known_error": "In our tests against HSE06 with spin–orbit coupling, r²SCAN's mean masses were 8% off for the electrons of 12 semiconductors and 13% off for the holes of nine, which were mostly too light."}, "notes": ["The distance to the next band is the least at one k-point, among the states within 0.1 eV of the edge.", "Spin–orbit coupling on its heavy atoms can change the masses markedly.", "Spin–orbit coupling splits a degenerate valence top, and in our tests on nine cubic crystals made the holes' density-of-states mass 1.8 times lighter.", "Coordinates of k are in the reciprocal axes of the conventional cell.", "The remaining notes are on the crystal's structure and ground state.", "In an intermetallic compound, boride, carbide or silicide of a transition metal, the gap in r²SCAN can be too wide as well as too narrow."], "values": {"electron_mass_mₑ": 1.6, "electron_density_of_states_mass_mₑ": 9.2, "effective_density_of_conduction_states_at_300_K_per_cm3": 7e+20, "conduction_bottom_at": "near k = (0.62, 0.62, 0)", "distance_to_the_next_conduction_band_eV": 0.02, "hole_mass_mₑ": 0.89, "hole_density_of_states_mass_mₑ": 3.6, "effective_density_of_valence_states_at_300_K_per_cm3": 1.7e+20, "valence_top_at": "L", "distance_to_the_next_valence_band_eV": 0.0}, "structure": {"cell": {"a": 6.202}, "sites": [["Mg", "4a", 0, 0, 0], ["Ti", "4c", 0.25, 0.25, 0.25], ["Ir", "4b", 0.5, 0.5, 0.5], ["Ga", "4d", 0.75, 0.75, 0.75]], "relaxed_in": "r²SCAN", "starting_structure": "a calculated one from the Open Quantum Materials Database"}, "ground_state": {"method": "r²SCAN", "program": "dft", "energy_above_hull_meV_per_atom": 18, "magnetic_order": "none"}, "notes_on_the_results": {"notes": ["Two bands meet at the valence top."]}, "run_times": {"this_property": ["r²SCAN single point with band energies, 7 runs (4 atoms, 6×6×6 k-mesh): from 5 s (bands at 1 k-point) to 15 s (bands at 320 k-points) on 4 vCPUs (AMD EPYC), summing to 74 s.", "BoltzTraP2, band interpolation and Boltzmann transport (4 atoms, 6 bands, 617 irreducible k-points): 45 s on 4 vCPUs (Intel Xeon).", "Together these used 7.9 vCPU-minutes."]}}